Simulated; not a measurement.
{"formula": "Na2PbNpBr8", "space_group": "P2/m", "property": "refractive index and optical absorption", "method": {"name": "r²SCAN+rVV10 by independent particles, moved to HSE06's gap, without excitons, local fields, phonons or spin–orbit coupling", "program": "dft", "known_error": "We have no test on magnets, and in our tests on 54 other crystals with direct gaps over 1.2 eV, it missed the refractive index measured below the gap by 3% on average."}, "notes": ["Spin–orbit coupling, which is left out, splits a partly filled f shell, and may change the gap and this spectrum markedly.", "The onsets share the error of HSE06's gap. We have no test on such magnets, and in our tests on four magnetic dioxides of actinides HSE06 missed the measured gap by 0.3 eV on average.", "The remaining notes are on the crystal's structure and ground state.", "A partly filled 5f shell has several states in r²SCAN, and a calculation can end in one that is up to 0.1 eV per atom above the lowest, with another gap and another ranking of the magnetic orders.", "The ground state's moments on neptunium are the spins alone, without the orbital moments that spin–orbit coupling brings. The real moments on neptunium, and their order, may be quite different, or they may vanish.", "r²SCAN puts the filled 5f levels of neptunium too high and the empty ones too low, so the real gap may be much wider than r²SCAN's, as it was by 1.5 to 2 eV in our tests of three dioxides.", "r²SCAN+rVV10 can choose the wrong magnetic order, or give one to a crystal that really has none."], "caution": "Some of these results are doubtful; see the notes after them.", "structure": {"cell": {"a": 6.511, "b": 8.746, "c": 6.987, "beta": 92.02}, "sites": [["Na", "2i", 0, 0.2427, 0], ["Pb", "1g", 0.5, 0, 0.5], ["Np", "1h", 0.5, 0.5, 0.5], ["Br", "2m", 0.2401, 0, 0.1535], ["Br", "2n", 0.2554, 0.5, 0.169], ["Br", "4o", 0.257, 0.2732, 0.6536]], "relaxed_in": "r²SCAN+rVV10", "starting_structure": "a calculated one from the Alexandria database"}, "values": {"refractive_index_at_long_wavelengths": 1.95, "electronic_permittivity": 3.79, "refractive_index_at_589_nm": 2.03, "refractive_index_at_589_nm_by_polarisation": {"at 29° from a": 2.0, "along b": 2.03, "at 31° from c": 2.06}, "birefringence_at_long_wavelengths": 0.098, "birefringence_at_589_nm": 0.061, "abbe_number": null, "onset_of_direct_absorption_at_1_per_μm_eV": 1.79, "onset_above_band_gap_eV": 0.09, "onset_of_direct_absorption_at_10_per_μm_eV": 4.64, "direct_absorption_at_589_nm_per_μm": 0.73, "efficiency_of_an_ideal_solar_cell_0.5_μm_thick_by_direct_absorption_percent": 20.0}, "ground_state": {"method": "r²SCAN+rVV10", "program": "dft", "energy_above_hull_meV_per_atom": 51, "magnetic_order": "antiferromagnetic", "kind_of_order_is_decided_in_this_method": false}, "notes_on_the_results": {"notes": ["Every transition is moved up by 0.92 eV, which makes the least direct gap 1.75 eV, as in HSE06. The band gap in HSE06 is 1.71 eV, and without phonons nothing is absorbed between the two.", "The transition across r²SCAN+rVV10's least direct gap is forbidden or nearly so: its Kane energy 2|p|²/m is under 0.01 eV. No transition at that point up to 3.0 eV higher has a mean Kane energy of 1 eV.", "Some polarisation reaches 1 per μm at 1.78 eV, and each has done so by 2.22 eV. But they don't all reach it at once until 2.72 eV.", "Up to 9 eV, the mean ε₂, smoothed by 0.1 eV, has peaks of 0.85 at 3.1 eV, 5.5 at 5.6 eV and 5.2 at 6.6 eV.", "Light of 589 nm lies above the direct gap, so the index there is the real part of a complex one, which we haven't tested and which can change fast with the wavelength. The mean index rises by 0.0485 from 656 to 486 nm, for an Abbe number of 21.3, which doesn't count, since the crystal absorbs at or near those wavelengths.", "Sunlight (AM1.5G) offers 22.2 mA/cm² above the band gap of 1.71 eV, of which a film 500 nm thick on a mirror, with no reflection at its front, absorbs 15.5. With only the radiative loss of a perfect absorber with that gap, a film's efficiency would be 20.0%. That is as uncertain as the absorption near the edge.", "The shift exceeds the gap that it corrects, so the strength of the absorption near the edge is uncertain. Where that absorption is strong, the index is uncertain too, even at long wavelengths. In a magnet one shift for all transitions is crude, and those within an ion's own shell, which colour many such crystals, are missing. With Pb and Np, spin–orbit coupling could lower the edge by anything from almost nothing to about 1.2 eV, and no value from this spectrum is corrected for that. If p, d or f levels of Pb and Np form a band edge, spin–orbit coupling mixes them, which can brighten a weak or forbidden transition, though not one that parity forbids, and can shrink the spread between polarisations. r²SCAN+rVV10 misplaces the f levels of Np, so the transitions from or to them are unreliable.", "The remaining notes are on the crystal's structure and ground state.", "The magnetic order is undecided, since the lowest states are too close to rank with confidence."]}, "run_times": {"this_property": ["HSE06 single point with band energies, 2 runs (24 atoms, 12 k-points, bands at 5 k-points, spin-polarised): 8.0 to 13 min each on 32 vCPUs (Intel Xeon).", "PBEsol+U single point, with its SCF unconverged (24 atoms, 5 k-points, spin-polarised): 2.6 min on 4 vCPUs (Intel Xeon).", "PBEsol+U single point, 2 runs (24 atoms, 5 k-points, spin-polarised): 37 s to 11 min each on 4 vCPUs (Intel Xeon).", "PBEsol+U search for the lowest filling of the orbitals (24 atoms, 5 k-points, spin-polarised, light settings): 16 min on 4 vCPUs (Intel Xeon).", "r²SCAN+rVV10 single point with independent-particle optics, 2 runs (24 atoms, 54 k-points, spin-polarised): 5.4 min (1 k-point for the optics, 64 empty bands) and 72 min (161 empty bands, k·p interpolation between the k-points) on 16 vCPUs (Intel Xeon).", "Together these used 34 vCPU-hours."]}}